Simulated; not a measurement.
{"formula": "In6AsO12", "space_group": "R-3", "property": "magnetic moments under pressure", "method": {"name": "r²SCAN, from cells of slightly less and more volume with the shape and atoms relaxed, at 0 K", "program": "dft", "known_error": "In our tests of r²SCAN on three strongly magnetic metals, the net moment's fall with pressure was within 12% of the measured one in two of them, but three times too small in YFe₂, and in 29 crystals whose d ln m/d ln V was 1 or more, another meta-GGA found no magnetic order in half, and typically differed by a factor of two in the rest."}, "notes": ["The remaining notes are on the crystal's structure and ground state.", "r²SCAN can give a metal moments that are too large, or that the real one lacks, and can choose the wrong order."], "caution": "Some of these results are doubtful; see the notes after them.", "structure": {"cell": {"a": 9.364, "c": 8.964}, "sites": [["In", "18f", 0.0423, 0.2552, 0.6486], ["As", "3a", 0, 0, 0], ["O", "18f", 0.0256, 0.2237, 0.399], ["O", "18f", 0.0357, 0.181, 0.8887]], "relaxed_in": "r²SCAN", "starting_structure": "a calculated one from the Alexandria database"}, "values": {"log_moment_slope_with_log_volume": null, "hydrostatic_bulk_modulus_GPa": 131}, "ground_state": {"method": "r²SCAN", "program": "dft", "energy_above_hull_meV_per_atom": 85, "magnetic_order": "ferromagnetic", "kind_of_order_is_decided_in_this_method": false}, "notes_on_the_results": {"notes": ["With 2% less and more volume (steps of 0.02 in ln V), and the shape and atoms relaxed, in the same magnetic order, the pressure changes by +2.32 and −2.91 GPa, which is a bulk modulus of 131 GPa. Each 1% of volume changes a by 0.36% and c by 0.29%.", "The integral of the spin density's size, which is 0.06 μB per atom, changes by +0.62% when squeezed and by +0.37% when stretched. Those make no single slope, as where the spin state changes. The squeezed side alone gives a d ln m/d ln V of −0.31 and the stretched side 0.19, and neither counts as a result.", "The remaining notes are on the crystal's structure and ground state.", "The magnetic order is undecided, since a rougher run with opposed spins, which are slight within the atomic spheres, ended near or below parallel spins and wasn't followed up.", "The ground state's Fermi level lies about 0.1 eV below a gap of about 1.9 eV, with 1 hole between them for every 19 atoms. The crystal's carriers and moments are those of holes in its anions' p bands. A functional without exact exchange spreads such holes too far, and so can a hybrid on the same symmetric structure. A real crystal would probably trap them, on single anions or in bonds between two, and not be a magnetic metal."]}, "run_times": {"this_property": ["r²SCAN relaxation in a fixed cell, 7 runs (19 atoms, 432 k-points, spin-polarised): from 34 s (3 steps) to 78 s (5 steps) on 16 vCPUs (AMD EPYC), summing to 6.3 min."]}}